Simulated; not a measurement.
{"formula": "GdHS", "space_group": "P-6m2", "property": "band gap", "method": {"name": "HSE06, without phonons or spin–orbit coupling", "program": "dft", "known_error": "In our tests on 150 semiconductors to which it gave 1 to 4 eV, HSE06 missed the measured gap by 0.3 eV on average, and was up to about 1 eV too narrow in ionic ones."}, "notes": ["Whether the gap is direct is judged in the zone of the magnetic cell, which is twice as large as the crystal's primitive cell and folds its bands.", "HSE06 with spin–orbit coupling isn't set up here for magnets.", "The remaining notes are on the crystal's structure and ground state.", "r²SCAN can choose the wrong magnetic order, or give one to a crystal that really has none."], "structure": {"cell": {"a": 3.792, "c": 3.784}, "sites": [["Gd", "1a", 0, 0, 0], ["H", "1c", "1/3", "2/3", 0], ["S", "1f", "2/3", "1/3", 0.5]], "relaxed_in": "r²SCAN", "starting_structure": "a calculated one from the Open Quantum Materials Database"}, "values": {"band_gap_eV": 2.5, "gap_type": "indirect", "least_direct_gap_eV": 3.19, "band_gap_with_spin_orbit_eV": null}, "ground_state": {"method": "r²SCAN", "program": "dft", "energy_above_hull_meV_per_atom": 0, "band_gap_eV": 2.06, "magnetic_order": "antiferromagnetic"}, "run_times": {"this_property": ["HSE06 single point with band energies (6 atoms, 64 k-points, bands at 1 k-point, spin-polarised): 17 s on 16 vCPUs (Intel Xeon).", "PBEsol+U single point (6 atoms, 32 k-points, spin-polarised): 6 s on 4 vCPUs (Intel Xeon).", "HSE06 single point (6 atoms, 64 k-points, spin-polarised): 10 s on 16 vCPUs (Intel Xeon).", "Together these used 7.6 vCPU-minutes."]}}